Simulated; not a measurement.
{"formula": "ZrOF2", "space_group": "Pnna", "property": "band gap under pressure", "method": {"name": "r²SCAN, from cells of slightly less and more volume with the shape and atoms relaxed, at 0 K", "program": "dft", "known_error": "In our tests of r²SCAN on nine mostly stiff crystals without moments, the gap's dE/d ln V was on average 1.0 eV from the measured one and its dE/dP 7 meV per GPa, though a soft crystal's error per GPa can be many times that."}, "notes": ["The remaining notes are on the crystal's structure and ground state.", "The gap of a halide in r²SCAN is typically 25 to 35% too narrow, by our tests."], "caution": "Some of these results are doubtful; see the notes after them.", "values": {"gap_slope_with_pressure_meV_per_GPa": 21.1, "gap_slope_with_log_volume_eV": -0.52, "least_direct_gap_slope_with_log_volume_eV": -0.5, "hydrostatic_bulk_modulus_GPa": 24.7}, "structure": {"cell": {"a": 5.49, "b": 5.653, "c": 9.247}, "sites": [["Zr", "4c", 0.25, 0, 0.1181], ["O", "4d", 0.1539, 0.25, 0.25], ["F", "8e", 0.0732, 0.173, 0.9324]], "relaxed_in": "r²SCAN", "starting_structure": "a calculated one from the Alexandria database"}, "ground_state": {"method": "r²SCAN", "program": "dft", "energy_above_hull_meV_per_atom": 123, "band_gap_eV": 5.23, "magnetic_order": "none"}, "notes_on_the_results": {"notes": ["With 2% less and more volume (steps of 0.02 in ln V), and the shape and atoms relaxed, the pressure changes by +0.47 and −0.52 GPa, which is a bulk modulus of 24.7 GPa. Each 1% of volume changes a by 0.59%, b by 0.67% and c by −0.27%.", "The r²SCAN gap changes by +8 meV when squeezed and by −13 meV when stretched, so dE/d ln V is −0.52 eV and dE/dP is 21.1 meV per GPa. The two sides differ, so that slope is rough.", "The least direct gap changes by +8 meV when squeezed and by −12 meV when stretched, so its dE/d ln V is −0.50 eV and its dE/dP is 20.1 meV per GPa.", "A slope of under 1 eV in the volume is within the method's error, so even its sign is unsure.", "The remaining notes are on the crystal's structure and ground state.", "Another structure of this formula, one from OQMD in space group Pca2_1, lies 78 meV per atom below the crystal."]}, "run_times": {"this_property": ["r²SCAN relaxation in a fixed cell, 6 runs (16 atoms, 150 k-points): from 16 s (1 step) to 23 s (5 steps) on 16 vCPUs (Intel Xeon), summing to 2.0 min.", "r²SCAN single point with band energies, 2 runs (16 atoms, 36 k-points, bands at 22 k-points): 13 s each on 4 vCPUs (Intel Xeon).", "r²SCAN single point with band energies (16 atoms, 36 k-points, bands at 44 k-points): 11 s on 16 vCPUs (Intel Xeon).", "Together these used 37 vCPU-minutes."]}}